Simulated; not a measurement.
{"series": "Loss of OH from Bi(OH)ₙ as a radical, in the gas", "what_changes": "the number of ligands, n", "about": "These values are gathered from the members' own records, and the series may have further members that aren't given here. A pair of members is compared in the methods that have both. The methods disagree on it if two put it in opposite orders, each by more than any stated margin, and it's otherwise too close to tell if one is within that margin. Signs are counted likewise. A percentage is null where the mean size is within the margin. Agreement between methods doesn't show that they're right.", "quantities": [{"quantity": "the reaction's enthalpy at 298 K, in kJ/mol", "methods_and_checks": ["Single points, in Gaussian bases, on PBE0-D3(BJ) structures, with shared vibrational and spin–orbit terms. CCSD(T) is in a triple-zeta basis, with MP2's correction to quadruple zeta. A member may never have been made. The check that follows covers only the members that are marked as within it. On 36 measured main-group bond enthalpies (nearly all to H, halogens or alkyls, and none of them to Ga or In), ωB97M-V is off by a mean of 10 kJ/mol (3.1%), and passes the marks that were set beforehand."], "members": [{"member": "Bi(OH)3", "ωB97M-V": 328.4, "PBE0-D3(BJ)": 322.4, "r²SCAN-D4": 327.0, "ωB97M(2)": 336.3, "CCSD(T)": 331.5}, {"member": "Bi(OH)2", "ωB97M-V": 259.8, "PBE0-D3(BJ)": 253.4, "r²SCAN-D4": 256.7, "ωB97M(2)": 264.6, "CCSD(T)": 256.5}, {"member": "Bi(OH)", "ωB97M-V": 264.4, "PBE0-D3(BJ)": 259.5, "r²SCAN-D4": 262.4, "ωB97M(2)": 266.3, "CCSD(T)": 255.8}], "agreement": {"margin": 4.0, "all methods": {"on_each_member's_sign": {"agree": 3, "disagree": 0}, "on_each_pair's_order": {"agree": 2, "disagree": 0, "too_close_to_tell": 1}}, "PBE0-D3(BJ) against ωB97M-V": {"on_each_member's_sign": {"agree": 3, "disagree": 0}, "on_each_pair's_order": {"agree": 3, "disagree": 0}, "mean_difference": -5.77, "mean_absolute_difference_as_percent_of_the_mean_size": 2.0, "mean_absolute_difference_in_changes_between_members_as_percent_of_their_mean_size": 2.2}, "r²SCAN-D4 against ωB97M-V": {"on_each_member's_sign": {"agree": 3, "disagree": 0}, "on_each_pair's_order": {"agree": 3, "disagree": 0}, "mean_difference": -2.17, "mean_absolute_difference_as_percent_of_the_mean_size": 0.8, "mean_absolute_difference_in_changes_between_members_as_percent_of_their_mean_size": 2.5}, "ωB97M(2) against ωB97M-V": {"on_each_member's_sign": {"agree": 3, "disagree": 0}, "on_each_pair's_order": {"agree": 2, "disagree": 0, "too_close_to_tell": 1}, "mean_difference": 4.87, "mean_absolute_difference_as_percent_of_the_mean_size": 1.7, "mean_absolute_difference_in_changes_between_members_as_percent_of_their_mean_size": 8.7}, "CCSD(T) against ωB97M-V": {"on_each_member's_sign": {"agree": 3, "disagree": 0}, "on_each_pair's_order": {"agree": 2, "disagree": 0, "too_close_to_tell": 1}, "mean_difference": -2.93, "mean_absolute_difference_as_percent_of_the_mean_size": 1.8, "mean_absolute_difference_in_changes_between_members_as_percent_of_their_mean_size": 17.1}}}, {"quantity": "the length of the bond that breaks, in Å", "methods_and_checks": ["Relaxed in PBE0-D3(BJ), in the DFT code. On 33 measured gas-phase bond lengths, PBE0-D3(BJ) is off by a mean of 0.009 Å (0.5%), and passes the marks that were set beforehand."], "members": [{"member": "Bi(OH)3", "PBE0-D3(BJ)": 2.054}, {"member": "Bi(OH)2", "PBE0-D3(BJ)": 2.065}, {"member": "Bi(OH)", "PBE0-D3(BJ)": 2.073}]}]}